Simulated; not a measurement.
{"formula": "TaRu", "space_group": "P4/mmm", "property": "pair of antisites", "of": {"defect": "Ru and Ta on each other's sites", "charge": 0}, "method": {"name": "r²SCAN supercell, relaxed in a fixed cell", "program": "dft", "known_error": "It wasn't checked against measurement; in seven tests a larger cell changed it by up to 0.34 eV, and may change it by more where the two atoms aren't neighbours or leave their sites."}, "notes": ["The values leave out spin–orbit coupling.", "The remaining notes are on the crystal's structure and ground state.", "A real form can lie above another if it is made at high pressure or temperature. DFT can also misrank two forms, as r²SCAN puts rutile above anatase, and hcp Co above bcc."], "caution": "The crystal's structure or ground state is in some doubt; see the notes after the results.", "values": {"energy_to_exchange_two_nearby_atoms_eV": null}, "structure": {"cell": {"a": 3.044, "c": 3.393}, "sites": [["Ta", "1a", 0, 0, 0], ["Ru", "1d", 0.5, 0.5, 0.5]], "relaxed_in": "r²SCAN", "starting_structure": "a measured one from the Crystallography Open Database"}, "ground_state": {"method": "r²SCAN", "program": "dft", "energy_above_hull_meV_per_atom": 76, "magnetic_order": "none"}, "notes_on_the_results": {"notes": ["Its energy isn't settled. The crystal itself has a lower form, into which the defect lets it relax. With both atoms back on their own sites, the supercell of 48 atoms relaxes to 62 meV per atom under the crystal, or 2.96 eV in all. There Ta has moved furthest, by 0.33 Å, and to within 0.1 Å the space group is P-1. In a supercell of 48 atoms that repeats every 9.3 Å, the calculation gave 1.80 eV for the exchange of Ru–Ta (2.74 Å). The swap is set against the supercell relaxed without it, which lies 2.96 eV under the undistorted crystal. A lone swap's energy in this crystal may be very different, so nothing here counts as a value. A learned potential (PET-OMat) finds the crystal itself ready to distort, as DFT does, so DFT started from the undistorted crystal. Other minima weren't looked for, and one may be lower.", "The remaining notes are on the crystal's structure and ground state.", "The crystal lies 76 meV per atom above another structure of this formula, one from our own calculations in space group P2/m."]}, "run_times": {"this_property": ["The learned potential PET-OMat, relaxations of a supercell with an antisite pair (48 atoms, 1 defect position): 25 s on 16 vCPUs (AMD EPYC).", "r²SCAN relaxation in a fixed cell, 2 runs (48 atoms, 3×3×3 k-mesh): 6.2 min (7 steps) and 24 min (15 steps) on 16 vCPUs.", "r²SCAN single point, 4 runs (48 atoms): from 3.9 min (3×3×3 k-mesh, spin-polarised) to 13 min (210 k-points) on 16 vCPUs, summing to 30 min.", "r²SCAN single point, 2 runs (2 atoms): 4 s (648 k-points) and 33 s (5,040 k-points) on 4 vCPUs (AMD EPYC).", "Together these used 16 vCPU-hours.", "Its runs, timed or not, include those on the perfect crystal."]}}